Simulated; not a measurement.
{"formula": "HgCd2Te2Se", "space_group": "Cmc2_1", "property": "spontaneous polarisation and its reversal", "method": {"name": "r²SCAN+rVV10, with a search for a non-polar structure from which the Berry phase could be followed, at 0 K", "program": "The DFT code, with our own scripts for that search", "known_error": "In our tests on eight crystals a second program repeated the reference's energy within about 4 meV per atom, but those references all had sound paths to their crystals, and lay less than 200 meV per atom above them."}, "notes": ["The reference was relaxed with its symmetry held, and is given with its own axes, origin and order of sites.", "The search went on to far references, which take a large shear, or a shift of over 1.2 Å for some atom or 0.56 Å as a root mean square.", "Of three far references that were found, DFT was given only the one that a learned potential, PET-OMat, chose after relaxing each itself. No value here is the potential's.", "The values leave out spin–orbit coupling.", "The remaining notes are on the crystal's structure and ground state.", "Without spin–orbit coupling, a narrow gap in r²SCAN+rVV10 of a compound of Sb, Te, Hg or Tl can be too wide as well as too narrow.", "With spin–orbit coupling a gap in r²SCAN+rVV10 is usually too narrow, so it needn't be nearer the real one than the gap without."], "caution": "Some of these results are doubtful; see the notes after them.", "values": {"spontaneous_polarisation_μC_per_cm2": null, "switching_barrier_upper_bound_meV_per_atom": null, "polar_well_depth_upper_bound_meV_per_atom": null, "ideal_switching_field_upper_bound_MV_per_cm": null, "reference_energy_above_the_crystal_meV_per_atom": 124, "reference_structure": {"space_group": "Cmcm", "cell": {"a": 14.246, "b": 8.199, "c": 6.52}, "sites": [["Hg", "4c", 0, 0.1495, 0.25], ["Cd", "8g", 0.1591, 0.6736, 0.25], ["Te", "8g", 0.1648, 0.33, 0.25], ["Se", "4c", 0, 0.8331, 0.25]]}}, "structure": {"cell": {"a": 13.528, "b": 7.801, "c": 7.404}, "sites": [["Hg", "4a", 0, 0.1631, 0], ["Cd", "8b", 0.158, 0.3232, 0.4751], ["Te", "8b", 0.1656, 0.3336, 0.8561], ["Se", "4a", 0, 0.1575, 0.361]], "relaxed_in": "r²SCAN+rVV10", "starting_structure": "a calculated one from the Alexandria database"}, "ground_state": {"method": "r²SCAN+rVV10", "program": "dft", "energy_above_hull_meV_per_atom": 35, "magnetic_order": "none"}, "notes_on_the_results": {"notes": ["No polarisation or barrier is given. The reference is a non-polar structure halfway to the reversed crystal, but it has no gap, or one under 0.15 eV, in r²SCAN+rVV10 (whose gaps are usually too narrow). Each atom is taken straight to a nearby place of its kind in the reversed copy, so routes on which a group turns far, and most on which layers slide, aren't tried.", "With no path to it, a reference this high says little of how firmly the crystal is polar, and no depth is given for the polar well.", "A far one, in space group I4/mmm, lies 118 meV per atom above the crystal. It gives no polarisation, since it has no gap, or one under 0.15 eV, in r²SCAN+rVV10 (whose gaps are usually too narrow)."]}, "run_times": {"this_property": ["r²SCAN+rVV10 relaxation, 5 runs (12 atoms): from 20 s (144 k-points, 6 steps) to 30 s (60 k-points, 11 steps) on 16 vCPUs (AMD EPYC), summing to 2.1 min.", "r²SCAN+rVV10 single point, 2 runs (12 atoms): 15 s (270 k-points) and 16 s (252 k-points) on 16 vCPUs (AMD EPYC).", "The learned potential PET-OMat, screening of polarisation-switching paths (12 atoms, 3 paths): 32 s on 4 vCPUs (AMD EPYC).", "Together these used 44 vCPU-minutes."]}}